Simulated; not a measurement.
{"step": "SiFN(CH3)2* → N(CH3)2* + SiF*", "face": "MnP-type RhSi(011)", "about": "Part of a network of reactions for the thermal atomic layer deposition of RhSi on itself. The slab was cut from the crystal at rev-vdW-DF2's lattice (a = 5.570, b = 3.107, c = 6.393 Å), and is 7.0 Å thick, with its lowest 50% of atoms held and Si outermost. In rev-vdW-DF2 it had the lowest surface energy of 38 endings of 9 low-index faces that aren't polar, each in its smallest cell, at chemical potentials midway between those of the film's equilibria with its two neighbouring solids. In rev-vdW-DF2's tests of this slab with Cl, CO and an adatom, a finer k-mesh than the energies' moved an energy of adsorption by up to 0.02 eV (1.2%), and more held layers by 0.05 eV (3.8%), where the percentages are of those energies' mean size. The film is taken to be this form of the crystal, though it may grow in another, or be amorphous.", "method": "Plane-wave PAW DFT in our DFT code. rev-vdW-DF2 made the structures and vibrations, from starts that learned potentials proposed, and r²SCAN+rVV10, optB88-vdW and RPBE are single points on those structures. optB88-vdW is close kin to rev-vdW-DF2, so their agreement shows little, and RPBE has no dispersion, so it binds large fragments too weakly. A star marks what is adsorbed. Each fragment is alone in its cell on a clean face, where a film that grows is crowded and rough. Energies are electronic, with no zero-point energy unless they say so. The slab is Rh48Si48, with its lowest 48 atoms held, in a cell of 1.58 nm² by 25 Å, with a dipole correction. Its k-mesh is 2×2 shifted for structures and 2×2 shifted for energies, which are extrapolated from a Gaussian smearing of 0.2 eV. Each energy had a search for lower electronic states. rev-vdW-DF2's also tested for a magnet, and the other methods have spin only where it found one. Wavenumbers are with the slab held still, so by the reduced mass the stretch of a bond to one of its atoms is too low, by up to about half where that atom is much the lighter. Reactants and products are each at their lowest found, and apart, from runs that aren't among those timed here. Atoms count as bonded within 1.22 times the sum of their covalent radii plus 0.1 Å, and hollows of different stacking aren't told apart.", "search": "The learned potential PET-MAD began 18 scans and 40 guesses with the bonds half made, and refined the lowest, which it also tried at 24 other places. Another learned potential climbed from 32 copies of the lowest tops. DFT tried 3 of the lowest paths, and a lower one may exist. Moves between sites and conformers are taken to be faster than the step. One calculator jumped between all these structures, which is the likely cause of any warning on its trajectory's energy.", "known_errors": ["Against 15 barriers of small molecules on Ru, Rh, Ir and NiAl, derived from measurements (three are those of functionals that match molecular beams, one of them RPBE), the mean absolute error was 0.41 eV (46% of the mean size) in rev-vdW-DF2, 0.50 (55%) in r²SCAN+rVV10, 0.35 (39%) in optB88-vdW and 0.16 (18%) in RPBE. On average rev-vdW-DF2 put the 7 from the gas 0.56 eV (77%) too low, the 5 splittings on the surface 0.29 eV (31%) too low and the 3 recombinations 0.28 eV (22%) too high. In rev-vdW-DF2, 29 differences between them of over 0.2 eV (0.87 on average) were 58% off, and 86% had the right sign. So rev-vdW-DF2 missed our pass mark (0.2 eV and 25%, with differences under 50% off and 85% right in sign). RPBE met it. Trends between faces are barely tested. No measured case had a halogen, a precursor or a large ligand, or was on Mo or a silicide.", "A random 162 steps were searched again on PET-MAD alone, about three times as hard and from another seed. In rev-vdW-DF2 its top was over 0.1 eV lower (about 14% of a typical barrier) in 24, and that much higher in 11. Only 10 of the lower ones were converged saddles that lead to the products, and those were at most 0.5 eV lower.", "As a test of the program alone, VASP made r²SCAN+rVV10 single points on the same structures for 1099 steps of smaller fragments without spin. Its barriers differed from our DFT code's by a mean 0.004 eV (0.6% of their mean size), and by at most 0.03."], "outcome": "The top is a saddle that was converged on DFT's forces, with a negative curvature along its mode. DFT relaxations from its two sides gave the structures before and after it. Those could stop at 0.05 eV/Å, so either may be a shelf and no true minimum.", "top_above_the_reactants_eV": {"rev-vdW-DF2": 0.64, "r²SCAN+rVV10": 0.7, "optB88-vdW": 0.67, "RPBE": 0.46, "range": "0.24 eV, 39% of their mean size (0.06 eV without RPBE)"}, "reaction_energy_eV": {"rev-vdW-DF2": 0.65, "r²SCAN+rVV10": 0.74, "optB88-vdW": 0.62, "RPBE": 0.28, "range": "0.46 eV, 80% of their mean size (0.12 eV without RPBE)", "signs": "agree"}, "rates": {"about": "By transition-state theory, at kT/h over the highest in free energy of the top and the two sides, with no tunnelling, diffusion or count of equivalent paths. Where two fragments meet, a constant is per site, and is to be multiplied by both coverages. The adsorbate's atoms vibrate harmonically on a rigid slab, with imaginary modes and those under 50 cm⁻¹ raised to that, which understates the entropy of what is loosely bound.", "°C": [200, 300, 400], "forward": {"rev-vdW-DF2_zero_point_change_to_the_top_eV": -0.05, "rev-vdW-DF2_prefactor_over_the_top_at_300_°C_per_s": "2.8e+13", "log10_rate_constant_per_s": {"rev-vdW-DF2": [7.0, 8.2, 9.0], "r²SCAN+rVV10": [6.4, 7.7, 8.6], "optB88-vdW": [6.8, 8.0, 8.9], "RPBE": [9.0, 9.8, 10.4], "range": [2.6, 2.1, 1.8], "range_without_RPBE": [0.6, 0.5, 0.4]}}, "backward": {"rev-vdW-DF2_zero_point_change_to_the_top_eV": 0.01, "rev-vdW-DF2_prefactor_over_the_top_at_300_°C_per_s": "7.1e+11", "log10_rate_constant_per_s": {"rev-vdW-DF2": [11.7, 11.7, 11.8], "r²SCAN+rVV10": [12.1, 12.1, 12.0], "optB88-vdW": [11.2, 11.3, 11.4], "RPBE": [9.8, 10.1, 10.4], "range": [2.3, 2.0, 1.6], "range_without_RPBE": [0.9, 0.8, 0.6]}}}, "in_rev-vdW-DF2": {"apart": {"SiFN(CH3)2*": "N to 1 Si; Si to 2 Rh and 1 Si", "N(CH3)2*": "N to 1 Si", "SiF*": "Si to 3 Rh and 2 Si"}, "along_the_path": {"before": {"eV_against_the_top_on_the_structures_mesh": -0.28, "parting_N5–Si10_Å": 1.94, "bonded": "N to 1 Si; Si to 2 Rh and 1 Si"}, "top": {"eV_against_the_top_on_the_structures_mesh": 0.0, "parting_N5–Si10_Å": 2.63, "bonded": "N to 1 Si; Si to 2 Rh and 2 Si"}, "after": {"eV_against_the_top_on_the_structures_mesh": -0.23, "parting_N5–Si10_Å": 3.71, "bonded": "N to 1 Si; Si to 3 Rh and 2 Si"}}, "at_the_top": {"bonds_to_the_slab_Å": {"N5–Si(s)": [1.79], "Si10–Rh(s)": [2.29, 2.36], "Si10–Si(s)": [2.73, 2.73]}, "own_bonds_Å": {"C1–N5": 1.46, "N5–C6": 1.46, "Si10–F11": 1.61}, "bader_charge_e": -0.1, "bader_charges_e": {"C1": 0.32, "N5": -1.39, "C6": 0.32, "Si10": 1.43, "F11": -0.86}, "work_function_eV": {"clean": 4.84, "with_it": 4.53}, "d_band_centre_of_the_bonded_atoms_when_clean_eV": -2.06, "largest_move_of_a_slab_atom_Å": 0.31, "wavenumbers_cm-1": "137i 80 91 95 109 121 194 196 243 266 289 298 330 528 836 926 1028 1069 1120 1131 1225 1381 1405 1415 1430 1433 1451 2895 2902 2954 2962 2994 3023", "structure_Å": "C1 0.00 0.00 2.91; H2 0.10 0.95 2.37; H3 1.01 -0.35 3.20; H4 -0.59 0.17 3.82; N5 -0.68 -0.99 2.07; C6 -0.91 -2.23 2.81; H7 0.05 -2.68 3.13; H8 -1.43 -2.96 2.18; H9 -1.51 -2.02 3.71; Si10 -2.81 0.16 1.05; F11 -3.34 0.29 2.57; Si(s) -0.46 -1.00 0.29; Si(s) -3.51 0.91 -1.48; Rh(s) -2.84 -1.35 -0.67; Rh(s) -1.32 1.19 -0.46"}}, "notes": ["In r²SCAN+rVV10 the top lies below the reactants or the products, so the barrier is only the rise to the higher of those."], "notes_on_the_results": {"doubts": ["The minimum just after the top lies 0.21 eV below the products apart, so the way back from there is that much higher."]}, "run_times": ["a search for a fragment's poses with the learned potential PET-MAD (107 atoms): 706 s on 16 vCPUs (AMD EPYC).", "a search for a step's saddles with the learned potential PET-MAD (107 atoms): 859 s on 16 vCPUs (AMD EPYC).", "rev-vdW-DF2 search for a saddle and its ends in our DFT code, with the learned potential PET-MAD choosing the steps, 2 runs (107 atoms): 578 to 592 s each on 16 vCPUs (AMD EPYC).", "rev-vdW-DF2 relaxation of a slab in our DFT code (96 atoms): 34 s on 16 vCPUs (AMD EPYC).", "rev-vdW-DF2 single point on a slab in our DFT code, with a search for lower electronic states, 3 runs (96 to 107 atoms): 30 to 271 s each on 16 vCPUs (AMD EPYC).", "r²SCAN+rVV10 single point on a slab in our DFT code, with a search for lower electronic states, 2 runs (96 to 107 atoms): 138 to 162 s each on 16 vCPUs (AMD EPYC).", "optB88-vdW single point on a slab in our DFT code, with a search for lower electronic states, 2 runs (96 to 107 atoms): 26 to 64 s each on 16 vCPUs (AMD EPYC).", "RPBE single point on a slab in our DFT code, with a search for lower electronic states, 2 runs (96 to 107 atoms): 19 to 30 s each on 16 vCPUs (AMD EPYC).", "searches for saddles and their ends with a learned potential, and not DFT (107 atoms): 13 s on one shared H100.", "rev-vdW-DF2 force constants of an adsorbate by finite differences in our DFT code, 2 runs (107 atoms): 812 to 951 s each on 16 vCPUs (AMD EPYC, Intel Xeon)."]}